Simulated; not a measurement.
{"fragment": "CH2OH", "formula": "CH3O", "covered_by": "I*, 7 in the cell, or 6.3 a nm²", "face": "Mo(321)", "about": "Part of a network of reactions for the thermal atomic layer deposition of Mo on itself. The slab was cut from the crystal at rev-vdW-DF2's lattice (a = 3.149 Å), and is 8.2 Å thick, with its lowest 45% of atoms held. It has narrow (110) terraces, between close-packed steps. In rev-vdW-DF2's tests of this slab with Cl, CO and an adatom, a finer k-mesh than the energies' moved an energy of adsorption by up to 0.02 eV (0.9%), a wider cell (where the site was the same) by 0.010 eV (0.5%), and more held layers by 0.007 eV (0.4%), where the percentages are of those energies' mean size.", "method": "Plane-wave PAW DFT in our DFT code. rev-vdW-DF2 made the structures and vibrations, from starts that learned potentials proposed, and r²SCAN+rVV10, optB88-vdW and RPBE are single points on those structures. optB88-vdW is close kin to rev-vdW-DF2, so their agreement shows little. RPBE has no dispersion, so it binds large fragments too weakly, to the slab and to each other. A star marks what is adsorbed. Energies are electronic, with no zero-point energy unless they say so. PET-MAD ran with D3 dispersion. The slab is Mo66, with its lowest 30 atoms held, in a cell of 1.11 nm² by 25 Å, with a dipole correction. Its k-mesh is 2×2 shifted for structures and 3×3 for energies, which are extrapolated from a Gaussian smearing of 0.2 eV. Each energy had a search for lower electronic states. rev-vdW-DF2's also tested for a magnet, and the other methods have spin only where it found one. In a bond or a structure the slab's atoms are marked (s) and the layer's (l), and z is from the slab's highest atom under the layer alone. Atoms count as bonded within 1.22 times the sum of their covalent radii plus 0.1 Å, and hollows of different stacking aren't told apart. Wavenumbers are with the slab held still, so by the reduced mass the stretch of a bond to one of its atoms is too low, by up to about half where that atom is much the lighter. The layer is held still too, so the stretch of a heavy atom's bond to one of its light atoms can be several times too low. The layer's copies are spectators, and whatever the equation names is added to them. Every structure has that same count, which stay whole on the slab but are arranged anew, and its energy is taken against the layer alone, as its own search arranged it, which needn't be the lowest way. What is added can squeeze the spectators into the rest of a small cell, which can cost more than on a wide face at this coverage. Only a metal atom that is added, bare or in a complex, may bond to spectators, and not if one of its ligands is their like. Any other bond to one counts as another species, and so as another step. Whether such a layer would form, or last at a process's temperature, isn't tested here.", "the_layer_alone_in_rev-vdW-DF2": {"copies_by_their_bonds": {"I to 3 Mo": 3, "I to 2 Mo": 3, "I to 5 Mo": 1}}, "known_errors": ["Against 9 binding energies of H, O and small molecules on Ru, Rh and Ir, derived from measurements, the mean absolute error was 0.33 eV (29% of the mean size) in rev-vdW-DF2, 0.49 (43%) in r²SCAN+rVV10, 0.33 (29%) in optB88-vdW and 0.29 (25%) in RPBE. In rev-vdW-DF2, all of them were too strong. RPBE's error is mostly that of NH₃ and two alkanes, which it binds too weakly or not at all. In rev-vdW-DF2, 7 differences between them of over 0.2 eV (0.61 on average) were 25% off, and 100% had the right sign. So rev-vdW-DF2 missed our pass mark (0.2 eV and 25%, with differences under 50% off and 85% right in sign). Trends between faces are barely tested. No measured case had a halogen, a precursor or a large ligand, or was on Mo or a compound.", "That check is of clean faces. Among spectators only two values were checked, water's binding among O on Ru and CO's barrier to burning among O on Rh (with 0.44 of a layer, against the measured 0.5), and the mean absolute error was 0.18 eV (20% of the mean size) in rev-vdW-DF2, 0.33 (37%) in r²SCAN+rVV10, 0.18 (21%) in optB88-vdW and 0.27 (30%) in RPBE. These are too few for a pass.", "A lower arrangement may exist. A fragment that is no step's reactant has seldom had such a start.", "Of 161 random states and tops on covered faces, a search twice as long from another seed found one lower by over 0.1 eV for 29 (18%), by 1.12 eV at most, and only a higher one for 25. It found one for 1 of the 2 that had none.", "In 14 random cases with no spin in the narrower cells, VASP's r²SCAN+rVV10 gave the saddles' heights over their two ends within 0.008 eV of this program's on average (1.0% of their mean size), and 0.04 eV at worst."], "search": "The learned potential PET-MAD relaxed 68 starts, and then 32 changes to the lowest. Some were set aside, as it bonded to a spectator (14 starts). Another learned potential relaxed the lowest again. DFT relaxed 5 of the proposed structures.", "reaction": "CH4(g) + H2O(g) → CH2OH* + 1.5 H2(g)", "its_energy_eV": {"covered": {"rev-vdW-DF2": 1.07, "r²SCAN+rVV10": 1.03, "optB88-vdW": 1.02, "RPBE": 2.04, "range": "1.02 eV, 79% of their mean size (0.05 eV without RPBE)", "signs": "agree"}, "clean": {"rev-vdW-DF2": 0.3, "r²SCAN+rVV10": 0.24, "optB88-vdW": 0.29, "RPBE": 0.98}}, "rise_from_the_clean_face_eV": {"rev-vdW-DF2": 0.77, "r²SCAN+rVV10": 0.79, "optB88-vdW": 0.74, "RPBE": 1.06, "range": "0.32 eV, 38% of their mean size (0.05 eV without RPBE)", "signs": "agree"}, "in_rev-vdW-DF2": {"bonded": "C to 2 Mo; O to 1 Mo", "bonded_on_the_clean_face": "C to 2 Mo; O to 1 Mo", "bonds_to_the_slab_Å": {"C1–Mo(s)": [2.39, 2.44], "O4–Mo(s)": [2.13]}, "own_bonds_Å": {"C1–H2": 1.1, "C1–H3": 1.1, "C1–O4": 1.49, "O4–H5": 0.98}, "bader_charge_e": -0.43, "bader_charges_e": {"C1": 0.01, "H2": 0.03, "H3": 0.03, "O4": -1.07, "H5": 0.57}, "work_function_eV": {"the_layer_alone": 4.52, "with_it": 4.44}, "wavenumbers_cm-1": "100 170 196 349 397 531 635 772 1002 1149 1222 1388 2964 3051 3494", "to_the_nearest_spectators_Å": ["H5–I(l) 2.88", "H5–I(l) 3.15", "C1–I(l) 3.32"], "structure_Å": "C1 0.00 0.00 2.06; H2 0.80 0.25 2.76; H3 -0.54 -0.90 2.37; O4 -0.93 1.16 2.12; H5 -1.83 0.91 2.44; Mo(s) 1.17 -0.63 0.07; Mo(s) -0.67 1.14 0.01; I(l) -3.63 3.16 2.50; I(l) -3.63 -1.32 1.15; I(l) 2.31 -2.36 2.44"}, "run_times": ["a search for a fragment's layers with the learned potential PET-MAD (78 atoms): 1,413 s on 16 vCPUs (AMD EPYC).", "anneals by molecular dynamics, and relaxations with a learned potential, and not DFT (73 atoms): 92 s on one shared H100.", "relaxations with a learned potential, and not DFT, 2 runs (73 to 78 atoms): 1 s each on one shared H100.", "rev-vdW-DF2 relaxation of a slab in our DFT code, 10 runs (73 to 78 atoms): 122 to 452 s each on 16 vCPUs (AMD EPYC, Intel Xeon).", "rev-vdW-DF2 single point on a slab in our DFT code, with a search for lower electronic states, 3 runs (73 to 78 atoms): 36 to 699 s each on 16 vCPUs (AMD EPYC, Intel Xeon).", "a search for a fragment's poses with the learned potential PET-MAD (71 atoms): 143 s on 16 vCPUs (AMD EPYC).", "a search for a fragment's poses among spectators with the learned potential PET-MAD (78 atoms): 252 s on 16 vCPUs (Intel Xeon).", "r²SCAN+rVV10 single point on a slab in our DFT code, with a search for lower electronic states, 2 runs (73 to 78 atoms): 234 to 236 s each on 16 vCPUs (AMD EPYC).", "optB88-vdW single point on a slab in our DFT code, with a search for lower electronic states, 2 runs (73 to 78 atoms): 87 to 95 s each on 16 vCPUs (AMD EPYC, Intel Xeon).", "RPBE single point on a slab in our DFT code, with a search for lower electronic states, 2 runs (73 to 78 atoms): 60 to 72 s each on 16 vCPUs (AMD EPYC, Intel Xeon).", "rev-vdW-DF2 force constants of an adsorbate by finite differences in our DFT code (78 atoms): 1,088 s on 16 vCPUs (Intel Xeon)."]}